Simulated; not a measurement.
{"formula": "Co2MnSe4", "space_group": "Fd-3m", "property": "phonon spectrum", "method": {"name": "harmonic phonons by finite displacements in r²SCAN", "program": "The DFT code for the forces and phonopy 4.13 for the interpolation, with our own scripts for the force constants and sums", "known_error": "In our tests of r²SCAN on magnetic insulators, mostly with a U, the highest optical frequency at Γ, without any longitudinal shift, was typically 1% from the measured one and at worst 35% (17 crystals), and the entropy, which lacks the spins' part, up to 22% too low (4)."}, "notes": ["The force constants are from frozen waves at 3 distinct wavevectors, on a superlattice that is at least 14 Å across.", "The LO–TO splitting is from Born charges and ε∞ found by perturbation theory with PBEsol+U, on the crystal as relaxed in PBEsol+U, with a U of 3.32 eV on Co and 3.9 eV on Mn, so the longitudinal modes and the highest frequency are less sure than the rest.", "The optical frequencies at Γ are without the shift of the longitudinal modes.", "The sums over the modes are given whether or not the crystal survives to each temperature, and leave out anharmonicity, thermal expansion and the spins' part.", "An instability between the calculated wavevectors could be missed, as could a weak one to a uniform strain.", "The Debye temperature is that of a Debye spectrum with the same mean frequency, and can lie far from the usual one, which rests on the sound waves.", "The dispersion's lines are in the reciprocal axes of the conventional cell, and run from Γ up to the wave that doubles the primitive cell. A point with * is interpolated, which is least sure for the lowest branches, and can make a real mode imaginary. At ζ = 0 the longitudinal modes have their shift for that direction.", "The remaining notes are on the crystal's structure and ground state.", "r²SCAN can choose the wrong magnetic order, or give one to a crystal that really has none."], "caution": "The crystal's structure or ground state is in some doubt; see the notes after the results.", "values": {"has_imaginary_modes": false, "highest_frequency_cm-1": 287, "optical_frequencies_at_gamma_cm-1": [106, 106, 106, 116, 116, 116, 124, 124, 124, 147, 147, 147, 162, 162, 179, 179, 195, 195, 195, 226, 231, 231, 231, 242, 252, 252, 252, 259, 259, 262, 262, 262, 276, 276, 276, 284, 284, 284, 284], "highest_longitudinal_frequency_at_gamma_cm-1": 285, "frequencies_at_zone_boundary_cm-1": {"L": [53, 53, 85, 85, 95, 113, 122, 122, 130, 142, 142, 145, 146, 146, 149, 159, 165, 165, 176, 176, 186, 186, 203, 206, 234, 234, 241, 241, 250, 255, 260, 260, 263, 263, 263, 269, 269, 276, 280, 280, 285, 287], "X": [75, 75, 78, 78, 122, 122, 124, 124, 130, 130, 134, 134, 150, 150, 160, 160, 167, 167, 173, 173, 182, 182, 198, 198, 237, 237, 238, 238, 258, 258, 258, 258, 259, 259, 264, 264, 275, 275, 278, 278, 281, 281]}, "dispersion_cm-1": {"(ζ, 0, 0)": {"ζ = 0": [0, 0, 0, 106, 106, 106, 116, 116, 116, 124, 124, 125, 147, 147, 147, 162, 162, 179, 179, 195, 195, 195, 226, 231, 231, 233, 242, 252, 252, 252, 259, 259, 262, 262, 262, 276, 276, 277, 284, 284, 284, 285], "ζ = 1/2*": [43, 43, 71, 96, 96, 116, 118, 123, 123, 124, 124, 136, 145, 155, 155, 164, 166, 173, 176, 185, 187, 187, 208, 214, 233, 233, 247, 247, 252, 257, 258, 260, 261, 261, 261, 273, 275, 275, 282, 282, 283, 283], "ζ = 1": [75, 75, 78, 78, 122, 122, 124, 124, 130, 130, 134, 134, 150, 150, 160, 160, 167, 167, 173, 173, 182, 182, 198, 198, 237, 237, 238, 238, 258, 258, 258, 258, 259, 259, 264, 264, 275, 275, 278, 278, 281, 281]}, "(ζ, ζ, 0)": {"ζ = 0": [0, 0, 0, 106, 106, 106, 116, 116, 116, 124, 124, 125, 147, 147, 147, 162, 162, 179, 179, 195, 195, 195, 226, 231, 231, 233, 242, 252, 252, 252, 259, 259, 262, 262, 262, 276, 276, 277, 284, 284, 284, 285], "ζ = 1/2*": [52, 63, 85, 86, 103, 111, 112, 124, 125, 131, 133, 146, 150, 154, 158, 163, 167, 171, 173, 175, 176, 187, 204, 207, 234, 235, 241, 242, 253, 255, 257, 259, 260, 264, 265, 268, 273, 276, 279, 281, 283, 284], "ζ = 1": [75, 75, 78, 78, 122, 122, 124, 124, 130, 130, 134, 134, 150, 150, 160, 160, 167, 167, 173, 173, 182, 182, 198, 198, 237, 237, 238, 238, 258, 258, 258, 258, 259, 259, 264, 264, 275, 275, 278, 278, 281, 281]}, "(ζ, ζ, ζ)": {"ζ = 0": [0, 0, 0, 106, 106, 106, 116, 116, 116, 124, 124, 125, 147, 147, 147, 162, 162, 179, 179, 195, 195, 195, 226, 231, 231, 233, 242, 252, 252, 252, 259, 259, 262, 262, 262, 276, 276, 277, 284, 284, 284, 285], "ζ = 1/4*": [33, 33, 68, 98, 98, 100, 122, 122, 123, 127, 127, 132, 149, 149, 153, 164, 164, 177, 177, 181, 191, 191, 212, 218, 232, 232, 247, 247, 250, 258, 259, 260, 260, 263, 263, 273, 273, 277, 282, 282, 284, 286], "ζ = 1/2": [53, 53, 85, 85, 95, 113, 122, 122, 130, 142, 142, 145, 146, 146, 149, 159, 165, 165, 176, 176, 186, 186, 203, 206, 234, 234, 241, 241, 250, 255, 260, 260, 263, 263, 263, 269, 269, 276, 280, 280, 285, 287]}}, "density_of_states": {"bin_width_cm-1": 20, "percent_of_modes": [0, 1, 2, 3, 5, 6, 10, 10, 13, 4, 4, 7, 13, 17, 6]}, "mean_frequency_cm-1": 192, "mean_frequency_by_element_cm-1": {"Co": 237, "Mn": 180, "Se": 172}, "debye_temperature_of_the_mean_frequency_K": 368, "widest_gap_cm-1": 0, "zero_point_energy_meV_per_atom": 35.7, "vibrational_free_energy_meV_per_atom": {"50 K": 35, "100 K": 33, "200 K": 17, "298 K": -9, "600 K": -132, "1000 K": -353}, "vibrational_entropy_J_per_K_mol_atoms": {"50 K": 2.2, "100 K": 8.6, "200 K": 21.0, "298 K": 29.9, "600 K": 46.6, "1000 K": 59.2}, "isochoric_heat_capacity_J_per_K_mol_atoms": {"50 K": 5.1, "100 K": 13.9, "200 K": 21.1, "298 K": 23.1, "600 K": 24.5, "1000 K": 24.8}, "isochoric_specific_heat_at_298_K_J_per_g_K": 0.33, "mean_on_site_force_constant_N_per_m": {"Co": 210, "Mn": 118, "Se": 156}, "rms_displacement_along_one_axis_at_298_K_Å": {"Co": 0.072, "Mn": 0.088, "Se": 0.079}, "rms_displacement_along_one_axis_at_0_K_Å": {"Co": 0.038, "Mn": 0.045, "Se": 0.039}}, "structure": {"origin_choice": 2, "cell": {"a": 10.179}, "sites": [["Co", "16c", 0, 0, 0], ["Mn", "8b", 0.375, 0.375, 0.375], ["Se", "32e", 0.2349, 0.2349, 0.2349]], "relaxed_in": "r²SCAN", "starting_structure": "a calculated one from the Alexandria database"}, "ground_state": {"method": "r²SCAN", "program": "dft", "energy_above_hull_meV_per_atom": 28, "magnetic_order": "antiferromagnetic"}, "notes_on_the_results": {"notes": ["The zone's boundary is listed only where a wave doubles the cell. The softest mode there has 68% of its kinetic energy on Se and 23% on Co, and moves the atoms mostly across the wavevector.", "The spectrum has no gap wider than 6 cm⁻¹.", "The forces are those of its calculated antiferromagnetic order at 0 K.", "The remaining notes are on the crystal's structure and ground state.", "Without a U, the gap in r²SCAN of a compound with moments on an open d shell can be several times too narrow."]}, "run_times": {"this_property": ["r²SCAN single point (14 atoms, 6×6×6 k-mesh, spin-polarised): 49 s on 4 vCPUs (AMD EPYC).", "r²SCAN single point, 14 runs (spin-polarised): from 63 s (14 atoms, 6×6×6 k-mesh) to 3.0 min (28 atoms, 108 k-points) on 16 vCPUs (AMD EPYC), summing to 29 min.", "PBEsol+U single point, 2 runs (14 atoms, spin-polarised): 14 s (4×4×4 k-mesh) and 23 s (6×6×6 k-mesh) on 4 vCPUs (AMD EPYC).", "PBEsol+U relaxation (14 atoms, 4×4×4 k-mesh, spin-polarised, 5 steps): 26 s on 4 vCPUs (AMD EPYC).", "PBEsol+U single point with band energies, 4 runs (14 atoms, 6×6×6 k-mesh, spin-polarised): from 24 s (bands at 7 k-points) to 41 s (bands at 32 k-points) on 4 vCPUs (AMD EPYC), summing to 2.0 min.", "PBEsol+U DFPT permittivity and Born charges with their ground state (14 atoms, 5×5×5 k-mesh, further k-points of its own for the field's response, spin-polarised): 54 s on 16 vCPUs (AMD EPYC).", "phonopy, phonon spectrum and thermal properties from given force constants (14 atoms): 4 s on 4 vCPUs (Intel Xeon).", "phonopy, phonon density of states from given force constants (14 atoms): 2 s on 4 vCPUs (Intel Xeon).", "phonopy, phonon dispersion from given force constants (14 atoms): 2 s on 4 vCPUs (Intel Xeon).", "Together these used 8.2 vCPU-hours."]}}